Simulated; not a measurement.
{"formula": "Ba4LaCrTi4O15", "space_group": "Cmmm", "property": "magnetic ground state among collinear orders", "method": {"name": "r²SCAN+U (U = 1 eV on Cr and 1.4 eV on Ti)", "program": "dft", "known_error": "On oxides and halides with a U in our tests, it told rightly whether a magnet has a net moment or is an antiferromagnet in 158 of 184, missed measured ordered moments by 0.3 μB on average, and gave an order to 10 of 11 that really have none. Its competing phases and elements may have used one too. Put on one zero, their energies agreed within 0.13 meV per atom in nine of ten, but about one magnetic run in fifty ended in another state."}, "notes": ["The moments are spins alone, and a site's is that within a sphere whose radius is about 0.4 of its atom's shortest bond.", "In our tests on oxides, the gap in r²SCAN with a U missed measured ones by 0.5 eV on average, and was about as often too wide as too narrow."], "caution": "Some of these results are doubtful; see the notes after them.", "values": {"magnetic_order": "antiferromagnetic", "kind_of_order_is_decided_in_this_method": true, "net_moment_μB_per_formula_unit": 0.0, "site_moments_μB": {"Cr": [2.37, -2.37]}, "list_of_orders": [{"order": "the ground state's order (spins opposed in all of the Cr–Cr pairs at 3.98 Å, all at 5.63 Å and half at 14.29 Å)", "energy_meV_per_magnetic_atom": -60}, {"order": "spins opposed in all of the Cr–Cr pairs at 3.98 Å, none at 5.63 Å and all at 14.29 Å", "energy_meV_per_magnetic_atom": -55}, {"order": "spins opposed in all of the Cr–Cr pairs at 3.98 Å, none at 5.63 Å and none at 14.29 Å", "energy_meV_per_magnetic_atom": -55}, {"order": "spins opposed in none of the Cr–Cr pairs at 3.98 Å, all at 5.63 Å and half at 14.29 Å", "energy_meV_per_magnetic_atom": -6.3}, {"order": "parallel spins", "energy_meV_per_magnetic_atom": 0}]}, "structure": {"cell": {"a": 5.635, "b": 28.023, "c": 3.975}, "sites": [["Ba", "4i", 0, 0.1996, 0], ["Ba", "4i", 0, 0.4019, 0], ["La", "2a", 0, 0, 0], ["Cr", "2c", 0.5, 0, 0.5], ["Ti", "4j", 0, 0.098, 0.5], ["Ti", "4j", 0, 0.3006, 0.5], ["O", "2b", 0.5, 0, 0], ["O", "4f", 0.25, 0.25, 0.5], ["O", "4i", 0, 0.0958, 0], ["O", "4i", 0, 0.3004, 0], ["O", "8q", 0.2359, 0.0477, 0.5], ["O", "8q", 0.2496, 0.3511, 0.5]], "relaxed_in": "r²SCAN+U (U = 1 eV on Cr and 1.4 eV on Ti)", "starting_structure": "a calculated one from the Alexandria database"}, "ground_state": {"method": "r²SCAN+U", "program": "dft", "energy_above_hull_meV_per_atom": 8}, "notes_on_the_results": {"notes": ["By their coarse meshes of k-points, the list's energies can be several meV off.", "Spins are opposed in all of the Cr–Cr pairs at 3.98 Å and in all at 5.64 Å. The spins form alternating (111) layers, 3.2 Å apart. The pairs that O bridges at over 140° are Cr–O–Cr at 3.98 Å (180°), all opposed.", "This is the lowest state found from seven collinear starts. The list's distances and energies, per Cr, are from rougher runs with fewer k-points, on the structure relaxed from parallel spins. With the two compared states relaxed and with the full k-points, this state lies 61 meV per Cr below parallel spins. The list leaves out further states, from 0.0 up."]}}